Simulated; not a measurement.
{"formula": "V6FeNi", "space_group": "Pm-3", "property": "magnetic moments under pressure", "method": {"name": "r²SCAN, from cells of slightly less and more volume with the shape and atoms relaxed, at 0 K", "program": "dft", "known_error": "In our tests of r²SCAN on three strongly magnetic metals, the net moment's fall with pressure was within 12% of the measured one in two of them, but three times too small in YFe₂, and in 29 crystals whose d ln m/d ln V was 1 or more, another meta-GGA found no magnetic order in half, and typically differed by a factor of two in the rest."}, "notes": ["The remaining notes are on the crystal's structure and ground state.", "r²SCAN can give a metal moments that are too large, or that the real one lacks, and can choose the wrong order."], "values": {"log_moment_slope_with_log_volume": 7.2, "hydrostatic_bulk_modulus_GPa": 198}, "structure": {"cell": {"a": 4.635}, "sites": [["V", "6f", 0.2485, 0, 0.5], ["Fe", "1a", 0, 0, 0], ["Ni", "1b", 0.5, 0.5, 0.5]], "relaxed_in": "r²SCAN", "starting_structure": "a calculated one from the Materials Project"}, "ground_state": {"method": "r²SCAN", "program": "dft", "energy_above_hull_meV_per_atom": 0, "magnetic_order": "antiferromagnetic"}, "notes_on_the_results": {"notes": ["With 2% less and more volume (steps of 0.02 in ln V), and the shape and atoms relaxed, in the same magnetic order, the pressure changes by +4.13 and −3.81 GPa, which is a bulk modulus of 198 GPa.", "The integral of the spin density's size, which is 0.25 μB per atom, changes by −15.63% when squeezed and by +13.17% when stretched, so d ln m/d ln V is 7.20."]}, "run_times": {"this_property": ["r²SCAN relaxation in a fixed cell, 3 runs (16 atoms, 432 k-points, spin-polarised, 3 steps): 26 to 27 s each on 16 vCPUs (AMD EPYC), summing to 80 s."]}}